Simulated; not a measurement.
{"material": "amorphous SiO₂/largely crystalline HfO₂ with an oxide layer of 50% Sc and 50% Tc", "family": "dipole layers between amorphous silica and largely crystalline hafnia", "design": {"dopant": "Sc", "codopant": "Tc", "share": 50}, "added_cations_1e14_per_cm2": {"Sc": 3.63, "Tc": 3.63}, "method": "Learned potentials made this structure. NEP89 quenched the two films, and PET-MAD relaxed them, and then, with every mass set to 25 u, melted the middle of the stack at 5000 K, held it at 3200 K for 4.5 ps, cooled it to 1400 K in 9 ps and then to 100 K, and relaxed it. r²SCAN at 500 eV (PAW, Γ point, dipole correction) then relaxed it for up to 12 steps, towards 0.12 eV/Å. Atoms tagged 0 stayed where the potentials put them, and those tagged 2 moved as one body. The undoped stacks' and crystalline oxides' values were calculated beforehand in the DFT code, with the same PAW files. A threshold shift is the vacuum step of a blank, which is the same stack with a layer of HfO₂, less this stack's. In trials with Tc alone, no chain of bonds joined the silica to the hafnia in 8 of 11 cells. The shift of such a cell is that of two separate faces with the oxide between them, and not of a bonded gate stack.", "check_against_measurements": "This method missed its check: for six elements, differences between mean shifts were 0.32 V off, where 0.25 was allowed and predicting no change gives 0.44. That supports a large change's direction, and not its size. The other quantities are unchecked. Measured with Sc alone, in other stacks: −0.05 V for a whole film of its oxide, with fixed charge taken out (Adachi et al., ECS Transactions 11(4), 157, 2007). No measured shift was compared for Tc.", "limits": "There is no silicon channel, gate metal or fixed charge, and the layer was put at the interface by hand. The potentials have no explicit long-range electrostatics. PET-MAD's energies favour large dipoles more than r²SCAN's do, so it probably exaggerates differences between layers. The slab's free faces can set its gap. The melt's height is fixed by an assumed volume for each oxide, which the added thickness mostly repeats.", "note": "This is one small glass. Its step scatters from glass to glass by 0.6 to 1.2 V, depending on the layer, so only the mean of many is a prediction. A state's shares are as the DFT code divides it among the atoms, and another division would give other shares.", "zero_of_the_shifts": "The blank only adds HfO₂ to HfO₂, which should shift nothing, yet its vacuum step lies 0.26 ± 0.05 V from that of the stack with no layer, for an unknown cause. So the zero of these shifts is unsure by about that much, and those from the blank were mostly more negative than the measured ones. This layer's mean shift is negative from the blank and positive from the stack with no layer, so the calculation doesn't show which way it moves a threshold.", "threshold_shift_of_all_cells_V": {"mean": -0.241, "standard_error": 0.084, "cells": 105, "mean_from_the_stack_with_no_layer": 0.039}, "r2SCAN": {"vacuum_step_hafnia_less_silica_eV": -1.238, "slab_gap_eV": 1.377, "highest_filled_state_shares": {"Si": 0.02, "O": 0.94, "Hf": 0.0, "Sc": 0.04, "Tc": 0.0}, "lowest_empty_state_shares": {"Si": 0.01, "O": 0.49, "Hf": 0.01, "Sc": 0.0, "Tc": 0.49}, "threshold_shift_V": -0.003, "largest_force_left_eV_per_angstrom": 0.48, "dopants": {"Sc": {"effective_coordination_number": 4.11, "oxygen_bond_angstrom": 2.002, "share_of_its_oxygens_on_Si": 0.44, "share_of_its_oxygens_on_Hf": 0.38}, "Tc": {"effective_coordination_number": 3.9, "oxygen_bond_angstrom": 1.725, "share_of_its_oxygens_on_Si": 0.29, "share_of_its_oxygens_on_Hf": 0.12}}, "Si_O_Si_bridges": 40, "oxygens_on_one_Si": 16, "O_O_bonds": 0}, "structure_from_the_learned_potentials": {"cell_angstrom": [10.5, 10.5, 31.0], "elements": "Si Si O O O O Si Si O Si Si Si O O Si O O O O O Si Si Si O Si Si O O Si Si O Si O O O O O Si Si O O O O O O O O O O O Si O Si O O O Si O O O Si O O O O O O O O Si Si O O O O O Hf Hf Hf O O O Hf O O O O O Hf O Hf O Hf O O O O Hf O O Hf O Hf Hf Hf O O Hf Hf O Hf O O O O O Hf O O O O O Hf Hf Hf O Hf O Hf O O O O O O Hf O O O O O Hf O Hf Sc O O O Tc Tc O Sc O Sc O O O O Sc O O O O O O O O Tc O Tc O O", "tags": "1110111010001000001010101001111100010000111001100100101001011110011001011121111112121222212121211222122211121122221211122121211222111122222211211111111111111111111111111111", "positions_angstrom": [[0.338, 8.584, 15.889], [7.948, 1.198, 9.348], [1.752, 5.67, 9.721], [2.651, 1.291, 7.418], [1.767, 7.632, 15.757], [9.835, 8.248, 14.726], [4.261, 10.015, 10.487], [8.625, 1.405, 6.308], [2.573, 4.932, 15.455], [2.862, 2.906, 7.348], [1.826, 6.92, 8.701], [10.411, 3.842, 6.258], [10.263, 7.99, 17.264], [6.499, 3.457, 7.582], [7.624, 4.631, 7.626], [4.256, 3.054, 6.427], [7.015, 5.874, 6.802], [8.949, 10.359, 5.886], [4.713, 1.038, 10.897], [7.37, 8.236, 5.76], [10.148, 0.652, 11.535], [3.783, 0.12, 7.455], [2.813, 4.504, 10.079], [3.461, 9.398, 6.424], [5.975, 2.038, 11.281], [7.291, 8.768, 8.966], [8.755, 1.414, 7.951], [9.05, 1.156, 10.495], [3.995, 5.008, 14.674], [5.077, 5.085, 11.796], [2.242, 2.17, 17.934], [6.53, 7.927, 11.562], [2.096, 7.242, 5.555], [6.136, 8.044, 8.076], [7.091, 1.838, 5.822], [4.447, 6.389, 15.425], [9.135, 4.276, 7.171], [0.604, 6.722, 6.042], [6.324, 7.329, 6.612], [3.176, 3.6, 8.807], [4.126, 0.086, 15.752], [0.682, 10.322, 10.656], [6.85, 2.233, 9.924], [7.843, 4.937, 9.189], [9.776, 2.42, 5.676], [5.397, 8.895, 10.88], [1.499, 8.257, 9.484], [1.421, 3.504, 6.841], [3.222, 7.095, 7.878], [5.386, 2.217, 17.588], [3.409, 7.758, 6.4], [8.639, 8.682, 8.007], [8.896, 7.947, 18.108], [4.869, 7.239, 5.891], [3.006, 9.48, 11.352], [10.0, 7.893, 5.777], [8.78, 8.806, 6.358], [0.442, 1.883, 12.228], [7.026, 10.352, 9.214], [6.016, 6.41, 11.874], [0.704, 3.434, 11.857], [8.232, 6.482, 18.193], [2.22, 3.631, 11.305], [5.224, 0.85, 7.231], [3.758, 9.966, 8.916], [10.158, 4.022, 10.85], [4.154, 5.282, 10.5], [0.204, 5.249, 5.422], [0.657, 6.54, 7.66], [1.52, 8.976, 10.943], [5.748, 2.313, 6.71], [9.433, 10.265, 12.689], [5.488, 9.943, 17.993], [1.632, 2.104, 15.239], [7.928, 2.542, 25.573], [8.69, 4.084, 19.885], [7.662, 9.675, 19.995], [7.445, 2.536, 20.38], [5.253, 7.764, 21.452], [3.94, 9.275, 21.059], [7.16, 4.202, 16.975], [2.678, 6.046, 25.567], [10.29, 7.875, 21.399], [10.369, 2.545, 25.516], [5.938, 8.405, 15.774], [7.93, 6.04, 25.568], [2.671, 9.546, 25.57], [10.323, 7.797, 23.559], [9.074, 7.794, 25.146], [4.092, 5.105, 13.103], [6.487, 9.542, 24.046], [0.827, 0.747, 19.902], [9.075, 0.791, 25.148], [1.038, 5.956, 21.888], [7.6, 4.288, 23.756], [6.312, 9.57, 21.924], [1.015, 9.594, 21.914], [3.821, 0.793, 25.146], [5.074, 0.792, 23.561], [7.603, 0.789, 23.76], [10.033, 0.824, 21.459], [5.074, 7.791, 23.559], [3.822, 7.795, 25.143], [3.824, 4.294, 25.147], [1.955, 2.533, 19.856], [2.599, 9.837, 18.201], [4.965, 3.756, 15.18], [1.238, 6.047, 24.04], [7.565, 5.84, 19.959], [6.326, 5.992, 21.913], [6.488, 6.041, 24.045], [7.602, 7.793, 23.758], [5.074, 4.292, 23.563], [10.325, 0.793, 23.56], [0.803, 4.29, 19.833], [10.37, 6.046, 25.513], [2.16, 5.803, 20.182], [6.62, 7.78, 20.015], [5.969, 2.526, 21.879], [2.352, 7.797, 23.752], [2.353, 0.796, 23.754], [8.703, 0.972, 19.87], [6.487, 2.539, 24.046], [2.385, 0.608, 16.764], [1.235, 9.546, 24.04], [3.263, 3.983, 20.448], [4.974, 0.633, 21.45], [10.366, 9.546, 25.515], [1.238, 2.545, 24.042], [2.676, 2.546, 25.572], [8.811, 2.544, 21.876], [8.884, 6.354, 12.124], [9.06, 6.16, 21.325], [3.925, 6.36, 20.933], [5.112, 9.542, 25.513], [9.075, 4.29, 25.143], [5.118, 2.542, 25.52], [5.12, 6.046, 25.519], [7.923, 9.542, 25.578], [2.352, 4.295, 23.756], [1.459, 7.775, 20.087], [10.036, 4.253, 21.427], [10.324, 4.291, 23.557], [2.212, 9.737, 20.122], [4.951, 4.459, 21.409], [9.409, 2.169, 14.681], [6.966, 0.407, 15.546], [0.614, 4.124, 13.392], [5.546, 3.764, 16.93], [0.285, 3.128, 14.887], [9.349, 8.287, 19.653], [9.176, 5.637, 10.411], [2.076, 5.841, 17.956], [7.65, 0.04, 13.556], [3.897, 7.616, 17.474], [0.903, 2.562, 21.834], [5.659, 3.575, 11.753], [0.819, 8.044, 12.016], [9.516, 8.022, 12.82], [7.239, 8.678, 12.816], [8.966, 9.557, 21.638], [6.752, 1.307, 12.493], [6.264, 0.803, 19.974], [6.23, 4.257, 19.869], [4.554, 4.899, 17.726], [10.468, 4.116, 16.187], [7.634, 7.904, 10.304], [2.915, 6.572, 16.617], [3.275, 1.158, 20.603], [5.702, 9.955, 16.333], [0.864, 10.094, 15.982], [7.906, 9.216, 17.945]]}, "structure_after_r2SCAN": {"cell_angstrom": [10.5, 10.5, 31.0], "elements": "Si Si O O O O Si Si O Si Si Si O O Si O O O O O Si Si Si O Si Si O O Si Si O Si O O O O O Si Si O O O O O O O O O O O Si O Si O O O Si O O O Si O O O O O O O O Si Si O O O O O Hf Hf Hf O O O Hf O O O O O Hf O Hf O Hf O O O O Hf O O Hf O Hf Hf Hf O O Hf Hf O Hf O O O O O Hf O O O O O Hf Hf Hf O Hf O Hf O O O O O O Hf O O O O O Hf O Hf Sc O O O Tc Tc O Sc O Sc O O O O Sc O O O O O O O O Tc O Tc O O", "tags": "1110111010001000001010101001111100010000111001100100101001011110011001011121111112121222212121211222122211121122221211122121211222111122222211211111111111111111111111111111", "positions_angstrom": [[0.022, 8.018, 16.134], [7.924, 1.207, 9.338], [1.697, 5.629, 9.694], [2.651, 1.291, 7.418], [1.571, 7.223, 16.079], [9.784, 7.842, 14.762], [4.21, 10.072, 10.494], [8.625, 1.405, 6.308], [2.575, 4.661, 15.504], [2.862, 2.906, 7.348], [1.826, 6.92, 8.701], [10.411, 3.842, 6.258], [9.838, 7.171, 17.301], [6.499, 3.457, 7.582], [7.624, 4.631, 7.626], [4.256, 3.054, 6.427], [7.015, 5.874, 6.802], [8.949, 10.359, 5.886], [4.65, 1.112, 10.845], [7.37, 8.236, 5.76], [10.088, 0.557, 11.492], [3.783, 0.12, 7.455], [2.768, 4.479, 10.096], [3.461, 9.398, 6.424], [5.93, 2.088, 11.212], [7.291, 8.768, 8.966], [8.755, 1.414, 7.951], [8.992, 1.178, 10.523], [4.048, 4.824, 14.822], [5.044, 5.117, 11.864], [1.786, 1.713, 18.181], [6.474, 7.975, 11.581], [2.096, 7.242, 5.555], [6.136, 8.044, 8.076], [7.091, 1.838, 5.822], [4.429, 6.086, 15.804], [9.135, 4.276, 7.171], [0.604, 6.722, 6.042], [6.324, 7.329, 6.612], [3.176, 3.6, 8.807], [3.445, 0.03, 15.726], [0.539, 10.218, 10.539], [6.816, 2.258, 9.862], [7.843, 4.937, 9.189], [9.776, 2.42, 5.676], [5.319, 8.954, 10.954], [1.551, 8.225, 9.526], [1.421, 3.504, 6.841], [3.222, 7.095, 7.878], [4.83, 1.644, 17.429], [3.409, 7.758, 6.4], [8.639, 8.682, 8.007], [8.603, 7.184, 18.33], [4.869, 7.239, 5.891], [2.918, 9.625, 11.357], [10.0, 7.893, 5.777], [8.78, 8.806, 6.358], [0.477, 1.71, 12.217], [7.026, 10.352, 9.214], [5.969, 6.45, 11.878], [0.698, 3.279, 11.883], [7.889, 5.741, 18.413], [2.188, 3.574, 11.317], [5.224, 0.85, 7.231], [3.758, 9.966, 8.916], [10.118, 3.866, 10.917], [4.041, 5.303, 10.62], [0.204, 5.249, 5.422], [0.657, 6.54, 7.66], [1.486, 8.978, 10.957], [5.748, 2.313, 6.71], [9.404, 10.162, 12.649], [5.386, 9.323, 17.381], [1.032, 1.586, 15.348], [7.776, 1.865, 25.819], [8.537, 3.408, 20.148], [7.496, 8.981, 20.228], [7.305, 1.847, 20.62], [5.085, 7.097, 21.711], [3.804, 8.613, 21.248], [7.21, 2.974, 17.051], [2.526, 5.369, 25.813], [10.157, 7.184, 21.612], [10.218, 1.868, 25.762], [5.055, 8.45, 14.836], [7.778, 5.363, 25.814], [2.519, 8.868, 25.817], [10.172, 7.12, 23.805], [8.922, 7.116, 25.392], [4.197, 5.121, 13.269], [6.336, 8.864, 24.292], [0.663, 0.078, 20.143], [8.923, 0.114, 25.394], [0.907, 5.321, 22.12], [7.449, 3.611, 24.002], [6.164, 8.904, 22.17], [0.885, 8.917, 22.138], [3.67, 0.116, 25.392], [4.922, 0.115, 23.807], [7.451, 0.112, 24.006], [9.886, 0.129, 21.706], [4.922, 7.114, 23.805], [3.67, 7.117, 25.389], [3.672, 3.617, 25.394], [1.786, 1.903, 20.152], [2.489, 9.386, 18.407], [5.023, 3.532, 15.204], [1.086, 5.369, 24.286], [7.391, 5.159, 20.255], [6.163, 5.319, 22.163], [6.336, 5.363, 24.291], [7.45, 7.116, 24.004], [4.922, 3.615, 23.809], [10.173, 0.116, 23.806], [0.647, 3.671, 20.104], [10.219, 5.368, 25.759], [2.023, 5.161, 20.403], [6.444, 7.1, 20.287], [5.837, 1.817, 22.112], [2.2, 7.12, 23.998], [2.201, 0.119, 24.0], [8.541, 0.273, 20.138], [6.335, 1.862, 24.292], [1.883, 0.14, 17.08], [1.083, 8.869, 24.287], [3.131, 3.342, 20.62], [4.831, -0.042, 21.671], [10.214, 8.869, 25.761], [1.087, 1.868, 24.289], [2.525, 1.868, 25.818], [8.668, 1.861, 22.116], [8.929, 6.333, 12.013], [8.902, 5.467, 21.63], [3.756, 5.685, 21.229], [4.961, 8.864, 25.76], [8.923, 3.613, 25.389], [4.967, 1.864, 25.766], [4.968, 5.368, 25.765], [7.771, 8.865, 25.825], [2.201, 3.618, 24.002], [1.333, 7.131, 20.263], [9.876, 3.596, 21.684], [10.173, 3.614, 23.804], [2.08, 9.097, 20.327], [4.787, 3.782, 21.667], [8.936, 1.916, 14.354], [6.389, 0.314, 15.215], [0.552, 3.835, 13.478], [5.549, 3.093, 16.927], [-0.116, 2.731, 14.792], [9.185, 7.434, 19.855], [9.263, 5.518, 10.37], [2.137, 5.21, 18.138], [7.611, 0.105, 13.487], [3.685, 7.237, 17.742], [0.758, 1.894, 22.072], [5.633, 3.613, 11.729], [0.835, 8.064, 12.07], [9.499, 7.957, 12.834], [7.224, 8.68, 12.832], [8.846, 8.834, 21.835], [6.721, 1.318, 12.381], [6.067, 0.083, 20.131], [6.083, 3.57, 20.16], [4.981, 4.364, 17.867], [10.023, 3.717, 16.074], [7.568, 7.952, 10.329], [2.782, 6.16, 16.843], [3.117, 0.51, 20.862], [5.07, 9.803, 15.817], [0.346, 9.541, 16.498], [7.693, 8.517, 18.267]]}, "run_times": ["melt and quench of 2 cells with the learned potential PET-MAD, 64 runs (172 atoms): 2,296 to 7,483 s each on 4 vCPUs (AMD EPYC, Intel Xeon).", "r²SCAN relaxation, 128 runs (172 atoms): 174 to 1,281 s each on 16 vCPUs (AMD EPYC, Intel Xeon).", "HSE06 single point, 4 runs (172 atoms): 741 to 2,002 s each on 16 vCPUs (AMD EPYC, Intel Xeon)."]}